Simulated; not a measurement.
{"formula": "Pa2ZrSe6", "space_group": "C2/m", "property": "band gap", "method": {"name": "HSE06, without phonons or spin–orbit coupling", "program": "dft", "known_error": "We have no test on such magnets, and in our tests on four magnetic dioxides of actinides HSE06 missed the measured gap by 0.3 eV on average."}, "notes": ["Whether the gap is direct is judged in the zone of the magnetic cell, which is twice as large as the crystal's primitive cell and folds its bands.", "HSE06 with spin–orbit coupling isn't set up here for magnets.", "Spin–orbit coupling, which is left out, splits a partly filled f shell, and may change this gap markedly.", "The remaining notes are on the crystal's structure and ground state.", "Few compounds of Pa have been made, so a missing competing phase is likelier than usual.", "A partly filled 5f shell has several states in r²SCAN, and a calculation can end in one that is up to 0.1 eV per atom above the lowest, with another gap and another ranking of the magnetic orders.", "r²SCAN puts the filled 5f levels of protactinium too high and the empty ones too low, which can close a gap.", "r²SCAN+rVV10 can give a metal moments that are too large, or that the real one lacks, and can choose the wrong order."], "caution": "The crystal's structure or ground state is in some doubt; see the notes after the results.", "structure": {"cell": {"a": 17.08, "b": 4.071, "c": 7.828, "beta": 99.32}, "sites": [["Pa", "4i", 0.3379, 0, 0.6735], ["Zr", "2a", 0, 0, 0], ["Se", "4i", 0.1595, 0, 0.0702], ["Se", "4i", 0.1676, 0, 0.5827], ["Se", "4i", 0.4948, 0, 0.2328]], "relaxed_in": "r²SCAN+rVV10", "starting_structure": "a calculated one from the Alexandria database"}, "values": {"band_gap_eV": 1.22, "gap_type": "indirect", "least_direct_gap_eV": 1.32, "band_gap_with_spin_orbit_eV": null}, "ground_state": {"method": "r²SCAN+rVV10", "program": "dft", "energy_above_hull_meV_per_atom": 91, "band_gap_eV": 0.0, "band_gap_with_spin_orbit_eV": 0.0, "magnetic_order": "antiferromagnetic"}, "notes_on_the_results": {"notes": ["The structure was relaxed as a metal's, since r²SCAN+rVV10 leaves it no gap.", "The remaining notes are on the crystal's structure and ground state.", "The ground state's moments on protactinium are the spins alone, without the orbital moments that spin–orbit coupling brings. The real moments on protactinium, and their order, may be quite different, or they may vanish.", "The ground state's bands, in r²SCAN+rVV10, touch or overlap only slightly, and that functional can close a real gap.", "Spin–orbit coupling takes the ground state's density of states at the Fermi level from 0.19 to 0.00 per eV per atom."]}, "run_times": {"this_property": ["HSE06 single point with band energies, 2 runs (18 atoms, 40 k-points, bands at 4 k-points, spin-polarised): 49 to 56 min each on 32 vCPUs (Intel Xeon).", "PBEsol+U single point, 2 runs (18 atoms, 5 k-points, spin-polarised): 32 s to 3.8 min each on 4 vCPUs (Intel Xeon).", "PBEsol+U search for the lowest filling of the orbitals (18 atoms, 5 k-points, spin-polarised, light settings): 87 s on 4 vCPUs (Intel Xeon).", "Together these used 56 vCPU-hours."]}}